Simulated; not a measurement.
{"formula": "NbZnAl", "space_group": "Imma", "property": "plasma frequency and Fermi velocity", "method": {"name": "r²SCAN", "program": "The DFT code and BoltzTraP2 26.3.1", "known_error": "In our tests on 28 metals, its plasma frequencies missed the measured ones by 13% in the median and were mostly too high, most of all in the magnets Fe and FeSn, at 1.7 and 2.6 times the measured."}, "notes": ["BoltzTraP2 interpolated the bands from 14725 irreducible k-points. The sums over the Fermi surface are at 300 K, without spin–orbit coupling. The plasma frequency is Drude's, unscreened. All electrons are taken to have one mean free path λ, which isn't calculated. Correlations that make electrons heavier are left out."], "structure": {"cell": {"a": 4.983, "b": 5.131, "c": 7.115}, "sites": [["Nb", "4e", 0, 0.25, 0.6286], ["Zn", "4c", 0.25, 0.25, 0.25], ["Al", "4a", 0, 0, 0]], "relaxed_in": "r²SCAN", "starting_structure": "a calculated one from the Alexandria database"}, "values": {"plasma_frequency_eV": 2.25, "rms_fermi_velocity_1e5_m_per_s": 5.13, "resistivity_times_mean_free_path_1e-16_ohm_m2": 52.0, "lowest_plasma_frequency_eV": 2.1, "highest_plasma_frequency_eV": 2.35, "resistivity_times_mean_free_path_along_best_axis_1e-16_ohm_m2": 48.1, "resistivity_times_mean_free_path_along_worst_axis_1e-16_ohm_m2": 58.3}, "ground_state": {"method": "r²SCAN", "program": "dft", "energy_above_hull_meV_per_atom": 0, "magnetic_order": "none"}, "notes_on_the_results": {"notes": ["The plasma frequency is 2.35 eV along b, 2.29 along a and 2.10 along c, with a root mean square of 2.25. On their own k-mesh, these sums have 0.11 states per eV and atom at the Fermi level.", "The resistivity times λ is 48.1 × 10⁻¹⁶ Ω m² along b, 50.6 along a and 58.3 along c, with a harmonic mean of 52.0."]}, "run_times": {"this_property": ["r²SCAN single point with band energies, 7 runs (6 atoms, 8×8×8 k-mesh): from 13 s (bands at 140 k-points) to 15 s (bands at 320 k-points) on 4 vCPUs (AMD EPYC), summing to 1.7 min.", "r²SCAN single point with band energies, 10 runs (6 atoms, 8×8×8 k-mesh): from 9 s (bands at 1,000 k-points) to 23 s (bands at 2,945 k-points) on 16 vCPUs (AMD EPYC), summing to 2.8 min.", "BoltzTraP2, band interpolation and Boltzmann transport, 4 runs (6 atoms): from 5 s (3 bands, 140 irreducible k-points) to 42 s (4 bands, 2,471 irreducible k-points) on 4 vCPUs (AMD EPYC), summing to 62 s.", "BoltzTraP2, band interpolation and Boltzmann transport, 2 runs (6 atoms, 4 bands): 3.9 min (6,859 irreducible k-points) and 15 min (14,725 irreducible k-points) on 32 vCPUs (AMD EPYC).", "Together these used 11 vCPU-hours."]}}